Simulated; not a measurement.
{"formula": "SrPt4Ge2", "space_group": "P4_2/mnm", "property": "electric field gradients and quadrupole couplings", "method": {"name": "r²SCAN", "program": "dft", "known_error": "These runs use's own PAW data, which differ from the ground state's."}, "notes": ["The gradients are for atoms at rest. Vzz is the tensor's principal value of largest size. A coupling is the size of eQVzz/h, for the isotope's tabulated quadrupole moment Q (Stone, IAEA, INDC(NDS)-0833, 2021).", "Spin–orbit coupling is left out, which can move the gradients at and beside Pt. In our tests it moved some heavy elements' by next to nothing, and Bi's in Bi₂Se₃ by over half.", "We haven't compared a gradient at Pt with measurement, so the known error doesn't cover it."], "caution": "Some of these results are doubtful; see the notes after them.", "values": {"sites": {"Sr": {"Vzz_1e21_V_per_m2": 3.41, "asymmetry": 0.64, "isotope": "87Sr", "quadrupole_coupling_size_MHz": 25.2, "highest_NQR_line_MHz": 4.05}, "Pt": {"Vzz_1e21_V_per_m2": -7.27, "asymmetry": 0.53, "Vzz_axis": "at right angles to c"}, "Ge": {"Vzz_1e21_V_per_m2": 5.37, "asymmetry": 0.06, "isotope": "73Ge", "quadrupole_coupling_size_MHz": 25.5, "highest_NQR_line_MHz": 4.24}}}, "structure": {"cell": {"a": 7.936, "c": 3.946}, "sites": [["Sr", "2a", 0, 0, 0], ["Pt", "8i", 0.1695, 0.5796, 0], ["Ge", "4f", 0.2748, 0.2748, 0]], "relaxed_in": "r²SCAN", "starting_structure": "a calculated one from the Alexandria database"}, "ground_state": {"method": "r²SCAN", "program": "dft", "energy_above_hull_meV_per_atom": 23, "magnetic_order": "none"}, "notes_on_the_results": {"notes": ["By Löwdin's projections in the DFT code, Pt's d orbitals hold 9.01 electrons, and dxy + dx²−y² − (dxz + dyz)/2 − dz² is +0.03, with z along the axis of Vzz. These counts move charge from anions to cations, so they compare only between sites with like neighbours, and to about 0.03 electron. A positive imbalance makes Vzz more positive, but uneven p orbitals, which aren't counted, often outweigh it.", "The gradient at Pt is what is left of large parts that cancel.", "At Sr and Ge, a coarser mesh of k-points may change the gradient by up to a quarter, or by 0.04 × 10²¹ V/m² where it is small."]}, "run_times": {"this_property": ["r²SCAN single point with electric field gradients (14 atoms, 704 k-points): 2.6 min on 4 vCPUs (Intel Xeon).", "r²SCAN single point with electric field gradients on a coarser k-mesh as a check (14 atoms, 350 k-points): 50 s on 4 vCPUs (Intel Xeon).", "r²SCAN single point (14 atoms, 350 k-points): 33 s on 4 vCPUs (AMD EPYC).", "Together these used 16 vCPU-minutes."]}}